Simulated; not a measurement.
{"formula": "Sc3SbPO", "space_group": "P2_1/m", "property": "Bader charges", "method": {"name": "r²SCAN, with Bader's analysis of the density", "program": "our DFT code", "known_error": "In our tests on over 100 crystals, our DFT code's and VASP's mean charges of an element differed by 0.01 e in the median, and by about 0.3 e at most, in perchlorates, where our DFT code's match a calculation with all the electrons."}, "notes": ["Sites are numbered by element in the order of the structure's list, and are given only where an element's atoms differ by 0.05 e or more.", "A Bader charge is not an oxidation state: in a salt it's usually smaller, and in an alloy it also counts how the atoms share the space.", "Our own script averages the atoms' charges, and gives any maximum of the density on a bond between two like atoms of a non-metal or metalloid to those atoms.", "Electrons between the atoms, as in an electride, count as an atom's unless the density has a maximum there.", "The values leave out spin–orbit coupling."], "values": {"mean_charges_e": {"Sc": 1.71, "Sb": -1.79, "P": -1.95, "O": -1.39}, "charges_of_unlike_sites_e": {"Sc1": 1.59, "Sc2": 1.85, "Sc3": 1.68}, "mean_basin_volumes_Å3": {"Sc": 11.9, "Sb": 43.6, "P": 32.2, "O": 12.5}}, "structure": {"cell": {"a": 8.081, "b": 3.811, "c": 8.228, "beta": 101.79}, "sites": [["Sc", "2e", 0.0753, 0.25, 0.3501], ["Sc", "2e", 0.3399, 0.25, 0.9851], ["Sc", "2e", 0.623, 0.25, 0.3447], ["Sb", "2e", 0.6748, 0.25, 0.7179], ["P", "2e", 0.1521, 0.25, 0.6716], ["O", "2e", 0.5923, 0.25, 0.0881]], "relaxed_in": "r²SCAN", "starting_structure": "a calculated one from the Alexandria database"}, "ground_state": {"method": "r²SCAN", "program": "our DFT code", "energy_above_hull_meV_per_atom": 94, "magnetic_order": "none"}, "run_times": {"this_property": ["Our DFT code, r²SCAN single point with Bader charges (12 atoms, 350 k-points): 12 s on 16 vCPUs (AMD EPYC)."]}}